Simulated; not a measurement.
{"formula": "Cs4CdSb2Cl12", "space_group": "R-3m", "property": "effective masses", "method": {"name": "r²SCAN+rVV10 without spin–orbit coupling or phonons, as the bare bands' conductivity masses, averaged over each edge's carriers at 300 K", "program": "The DFT code and BoltzTraP2 26.3.1", "known_error": "In our tests against HSE06 with spin–orbit coupling, r²SCAN's mean masses were 8% off for the electrons of 12 semiconductors and 13% off for the holes of nine, which were mostly too light."}, "notes": ["A carrier's mass is the harmonic mean over directions.", "The distance to the next band is the least at one k-point, among the states within 0.1 eV of the edge.", "Spin–orbit coupling on its heavy atoms can change the masses markedly.", "The calculated cell is nearly 2 copies of a smaller one. That folds the bands, so the next band can be the same one, brought from another wavevector.", "The remaining notes are on the crystal's structure and ground state.", "The gap of a halide in r²SCAN+rVV10 is typically 25 to 35% too narrow, by our tests."], "structure": {"cell": {"a": 7.505, "c": 36.646}, "sites": [["Cs", "6c", 0, 0, 0.1237], ["Cs", "6c", 0, 0, 0.3744], ["Cd", "3a", 0, 0, 0], ["Sb", "6c", 0, 0, 0.2446], ["Cl", "18h", 0.1601, 0.8399, 0.2071], ["Cl", "18h", 0.1621, 0.8379, 0.9586]], "relaxed_in": "r²SCAN+rVV10", "starting_structure": "a calculated one from the Open Quantum Materials Database"}, "values": {"electron_mass_mₑ": 0.56, "electron_masses_by_direction_mₑ": {"in the ab plane": 0.6, "along c": 0.49}, "electron_density_of_states_mass_mₑ": 1.1, "effective_density_of_conduction_states_at_300_K_per_cm3": 2.9e+19, "distance_to_the_next_conduction_band_eV": 0.97, "hole_mass_mₑ": 1.4, "hole_masses_by_direction_mₑ": {"in the ab plane": 1.3, "along c": 1.6}, "hole_density_of_states_mass_mₑ": 4.1, "effective_density_of_valence_states_at_300_K_per_cm3": 2.1e+20, "distance_to_the_next_valence_band_eV": 0.16}, "ground_state": {"method": "r²SCAN+rVV10", "program": "dft", "energy_above_hull_meV_per_atom": 0, "magnetic_order": "none"}, "run_times": {"this_property": ["r²SCAN+rVV10 single point with band energies, 6 runs (19 atoms, 25 k-points): from 9 s (bands at 16 k-points) to 57 s (bands at 320 k-points) on 16 vCPUs (AMD EPYC), summing to 3.0 min.", "BoltzTraP2, band interpolation and Boltzmann transport (19 atoms, 3 bands, 381 irreducible k-points): 5 s on 4 vCPUs (AMD EPYC).", "Together these used 48 vCPU-minutes."]}}